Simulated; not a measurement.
{"formula": "Li2YPuTe4", "space_group": "P2/m", "property": "relaxed structure and formation energy", "method": {"name": "r²SCAN+rVV10", "program": "dft", "known_error": "On compounds of Pa to Cm in our tests, with or without rVV10, it missed over 50 measured formation enthalpies by 0.07 to 0.08 eV per atom and 147 volumes by 2.2% on average."}, "notes": ["A learned potential took the relaxation's first steps, and DFT finished it. No distortion of lower symmetry was looked for, except any that an order of spins or orbitals brings, so the crystal may be unstable against one.", "The values with spin–orbit coupling rest on a further run, with no atom moved and the spins started along c. All the others leave it out. With Pa to Cm we haven't tested the coupling's effect on the formation energy against measurement, and it can differ much between functionals and between programs.", "The hull is built from a list of measured and predicted phases of these elements, in the same method. Most of those were relaxed by a learned potential and then loosely by DFT, which in a few left the potential's cell as it was.", "In our tests the cohesive energies of 22 transition metals missed by 0.4 eV per atom on average, and a compound carries its elements' errors in proportion.", "In our tests the cohesive energies of Th to Cm missed by up to 1 eV per atom.", "The density takes Pu's mass number as 244.", "A label such as Li1 counts that element's sites, in the structure's order.", "The formation energy is relative to bcc Li, hcp Y (ferromagnetic in r²SCAN+rVV10, unlike the real metal; the moments lower that metal by about 40 meV per Y atom), distorted δ-Pu (not its usual form, antiferromagnetic in r²SCAN+rVV10, unlike the real metal) and trigonal Te.", "Our list of phases has no other structure of this formula, so none was compared.", "A partly filled 5f shell has several states in r²SCAN, and a calculation can end in one that is up to 0.1 eV per atom above the lowest, with another gap and another ranking of the magnetic orders.", "The moments on plutonium are the spins alone, without the orbital moment, which opposes the spin and is usually as large or larger. The real moments on plutonium, and their order, may be quite different, or they may vanish. With five 5f electrons plutonium's real moment is about 1 μB at most, and with six it is zero, so a larger spin here doesn't mean a larger real moment.", "Plutonium has no stable isotope, so this crystal is radioactive.", "Its gap is called direct or indirect in the zone of the magnetic cell, which is twice as large as the crystal's primitive cell and folds its bands.", "With moments on an open 5f shell, the gap in r²SCAN+rVV10 was typically one to two thirds of HSE06's in our tests, both without spin–orbit coupling, which may narrow them.", "With spin–orbit coupling a gap in r²SCAN+rVV10 is usually too narrow, so it needn't be nearer the real one than the gap without.", "r²SCAN+rVV10 can choose the wrong magnetic order, or give one to a crystal that really has none."], "structure": {"cell": {"a": 7.447, "b": 4.392, "c": 7.564, "beta": 110.03}, "sites": [["Li", "1a", 0, 0, 0], ["Li", "1f", 0, 0.5, 0.5], ["Y", "1e", 0.5, 0.5, 0], ["Pu", "1g", 0.5, 0, 0.5], ["Te", "2m", 0.2441, 0, 0.7518], ["Te", "2n", 0.2419, 0.5, 0.2423]], "relaxed_in": "r²SCAN+rVV10", "before_relaxation": {"source": "a calculated one from the Alexandria database", "space_group": "P2/m", "cell": {"a": 7.478, "b": 4.38, "c": 7.579, "beta": 109.89}, "sites": [["Li", "1a", 0, 0, 0], ["Li", "1f", 0, 0.5, 0.5], ["Y", "1e", 0.5, 0.5, 0], ["Pu", "1g", 0.5, 0, 0.5], ["Te", "2m", 0.2429, 0, 0.7511], ["Te", "2n", 0.2432, 0.5, 0.2451]]}}, "values": {"formation_energy_eV_per_atom": -1.424, "energy_above_hull_meV_per_atom": 5, "cohesive_energy_eV_per_atom": 4.09, "band_gap_eV": 0.68, "gap_is_direct": false, "least_direct_gap_eV": 0.81, "density_g_per_cm3": 6.12, "volume_Å3_per_atom": 29.05, "magnetic_order": "antiferromagnetic", "kind_of_order_is_decided_in_this_method": true, "net_moment_μB_per_formula_unit": 0.0, "formation_energy_with_spin_orbit_eV_per_atom": -1.407, "band_gap_with_spin_orbit_eV": 0.58, "dimensions_of_bonding": 3, "is_polar": false, "nearest_neighbours_Å": {"Li–Te": 3.03, "Y–Te": 3.08, "Pu–Te": 3.12}, "neighbours": {"Li1": "6 Te at 3.03 Å [LiTe₆ octahedron, angles 87 to 93°]", "Li2": "6 Te (4 at 3.06 and 2 at 3.07 Å) [LiTe₆ octahedron]", "Y": "6 Te (2 at 3.08 and 4 at 3.09 Å) [YTe₆ octahedron]", "Pu": "6 Te at 3.12 Å [PuTe₆ octahedron]", "Te1": "3 Li (1 at 3.03 and 2 at 3.06 Å), 2 Y at 3.09 Å and 1 Pu at 3.12 Å", "Te2": "3 Li (2 at 3.03 and 1 at 3.07 Å), 1 Y at 3.08 Å and 2 Pu at 3.12 Å"}, "lowest_mixture_of_other_formulas": [{"formula": "LiYTe2", "space_group": "R-3m", "share_of_atoms": 0.5, "formation_energy_eV_per_atom": -1.532, "structure_is_by_analogy": true}, {"formula": "Pu2Te3", "space_group": "Pnma", "share_of_atoms": 0.312, "formation_energy_eV_per_atom": -1.416, "structure_is_by_analogy": true}, {"formula": "Li2Te", "space_group": "Fm-3m", "share_of_atoms": 0.188, "formation_energy_eV_per_atom": -1.178, "structure_is_from": "the Materials Project"}], "energy_above_that_mixture_meV_per_atom": 5}, "notes_on_the_results": {"notes": ["Through its 6 Te, Li1 shares edges with 6 Li, 4 Y and 2 Pu, and corners with 6 Pu. Through its 6 Te, Li2 shares edges with 6 Li, 2 Y and 4 Pu, and corners with 6 Y. Through its 6 Te, Y shares edges with 6 Li, 2 Y and 4 Pu, and corners with 6 Li. Through its 6 Te, Pu shares edges with 6 Li, 4 Y and 2 Pu, and corners with 6 Li.", "Spin–orbit coupling changes the gap by at most a third, and on average narrows the direct gaps by under a third of the least one, so the bands are taken not to be inverted by it."]}, "run_times": {"relaxation_and_ground_state": ["The learned potential PET-OMat, first guess at the structure, which DFT may not use (8 atoms): 7 s on 4 vCPUs (Intel Xeon).", "r²SCAN+rVV10 single point, 4 runs (8 atoms, spin-polarised): from 73 s (80 k-points, light settings) to 2.1 min (96 k-points, light settings) on 4 vCPUs (Intel Xeon), summing to 6.6 min.", "r²SCAN+rVV10 single point, 11 runs (spin-polarised): from 21 s (16 atoms, 40 k-points, light settings) to 93 s (8 atoms, 210 k-points) on 16 vCPUs, summing to 8.1 min.", "r²SCAN+rVV10 relaxation (8 atoms, 80 k-points, spin-polarised, 6 steps): 2.4 min on 16 vCPUs (Intel Xeon).", "r²SCAN+rVV10 single point with band energies, 4 runs (16 atoms, spin-polarised): from 72 s (30 k-points, bands at 12 k-points) to 1.9 min (105 k-points, bands at 11 k-points) on 16 vCPUs (Intel Xeon), summing to 6.5 min.", "r²SCAN+rVV10+SOC single point with band energies, 2 runs (16 atoms, 30 k-points): 4.5 min (bands at 12 k-points) and 36 min (with a search for the band edges over many further k-points) on 16 vCPUs (Intel Xeon).", "Together these used 16 vCPU-hours."]}}